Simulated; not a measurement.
{"formula": "ScHf2Co3", "space_group": "P4/mmm", "property": "plasma frequency and Fermi velocity", "method": {"name": "r²SCAN", "program": "The DFT code and BoltzTraP2 26.3.1", "known_error": "In our tests on 28 metals, its plasma frequencies missed the measured ones by 13% in the median and were mostly too high, most of all in the magnets Fe and FeSn, at 1.7 and 2.6 times the measured."}, "notes": ["BoltzTraP2 interpolated the bands from 1320 irreducible k-points. The sums over the Fermi surface are at 300 K, without spin–orbit coupling. The plasma frequency is Drude's, unscreened. All electrons are taken to have one mean free path λ, which isn't calculated. Correlations that make electrons heavier are left out.", "These are the figures of the magnetic order that is given, and can change much with that order.", "The remaining notes are on the crystal's structure and ground state.", "r²SCAN can give a metal moments that are too large, or that the real one lacks, and can choose the wrong order."], "values": {"plasma_frequency_eV": 4.14, "rms_fermi_velocity_1e5_m_per_s": 5.41, "resistivity_times_mean_free_path_1e-16_ohm_m2": 16.1, "lowest_plasma_frequency_eV": 3.68, "highest_plasma_frequency_eV": 4.35, "resistivity_times_mean_free_path_along_best_axis_1e-16_ohm_m2": 14.8, "resistivity_times_mean_free_path_along_worst_axis_1e-16_ohm_m2": 19.4, "spin_polarisation_of_current_percent": 72}, "structure": {"cell": {"a": 3.16, "c": 9.502}, "sites": [["Sc", "1a", 0, 0, 0], ["Hf", "2g", 0, 0, 0.3317], ["Co", "1d", 0.5, 0.5, 0.5], ["Co", "2h", 0.5, 0.5, 0.1752]], "relaxed_in": "r²SCAN", "starting_structure": "a calculated one from the Alexandria database"}, "ground_state": {"method": "r²SCAN", "program": "dft", "energy_above_hull_meV_per_atom": 0, "magnetic_order": "ferromagnetic"}, "notes_on_the_results": {"notes": ["The plasma frequency is 4.35 eV in the ab plane and 3.68 along c, with a root mean square of 4.14.", "The resistivity times λ is 14.8 × 10⁻¹⁶ Ω m² in the ab plane and 19.4 along c, with a harmonic mean of 16.1.", "The mean plasma frequency is 3.84 eV for the majority spin and 1.55 eV for the minority spin, which add in squares. In these sums the two spins have 0.30 and 0.06 states per eV and atom, with root-mean-square velocities of 5.49 and 5.00 × 10⁵ m/s. With one relaxation time, the current's spin polarisation is 72%, in favour of the majority spin."]}, "run_times": {"this_property": ["r²SCAN single point with band energies (6 atoms, 968 k-points, bands at 90 k-points, spin-polarised): 30 s on 4 vCPUs (AMD EPYC).", "r²SCAN single point with band energies, 7 runs (6 atoms, 968 k-points, spin-polarised): from 10 s (bands at 216 k-points) to 32 s (bands at 660 k-points) on 16 vCPUs (AMD EPYC), summing to 2.3 min.", "BoltzTraP2, band interpolation and Boltzmann transport, 4 runs (6 atoms): from 9 s (9 bands, 90 irreducible k-points) to 23 s (11 bands, 1,320 irreducible k-points) on 4 vCPUs (AMD EPYC), summing to 58 s.", "Together these used 42 vCPU-minutes."]}}